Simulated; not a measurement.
{"material": "amorphous Si₅₄B₂₁Al₁₆Y₉ oxynitride with 47% N", "nominal_atomic_percent": {"Al": 6.58, "B": 8.63, "N": 27.68, "O": 31.22, "Si": 22.19, "Y": 3.7}, "how_its_cells_were_made": "The learned potential PET-MAD-S 1.6 cooled 6 melts of about 101 atoms (starting temperature 3900 to 4300 K) at 110 to 120 K/ps, with its pressure corrected to DFT's, to 45% of their starting temperature, and then to 300 K in a few ps. VASP, in r²SCAN+rVV10 without spin, then relaxed each glass's atoms and volume at 0 K. Springs kept the hot anions from pairing. So fast a quench leaves more disorder than a real glass has, and the composition may really crystallise or unmix.", "caution": "Some of these results are doubtful; see the notes after them.", "cell": "Number 1 of 6. One cell's values scatter about the glass's.", "atoms_in_the_cell": {"Al": 7, "B": 9, "N": 28, "O": 32, "Si": 22, "Y": 4}, "structure": {"method": "A learned potential's quench, last relaxed in r²SCAN+rVV10 by our DFT code.", "cubic_cell_side_angstrom": 10.724, "positions_angstrom": {"Al": [[2.38, 3.63, 3.23], [5.66, 4.49, 9.28], [9.43, 0.06, 3.12], [2.46, 9.14, 5.21], [6.98, 0.76, 6.46], [6.2, 2.66, 1.13], [9.99, 8.41, 2.0]], "B": [[6.15, 5.48, 4.95], [2.82, 4.23, 9.43], [3.88, 4.68, 5.24], [7.98, 9.55, 8.35], [4.43, 7.32, 0.61], [3.6, 8.89, 7.55], [9.99, 0.19, 8.11], [5.46, 4.89, 1.41], [5.18, 9.1, 0.04]], "N": [[8.98, 10.49, 8.87], [4.61, 5.97, 1.35], [8.48, 4.91, 6.96], [0.57, 5.37, 6.9], [9.23, 8.98, 3.66], [9.06, 5.29, 9.74], [5.44, 10.36, 10.12], [5.2, 7.78, 10.07], [2.19, 2.35, 1.84], [2.24, 4.42, 0.04], [3.29, 1.08, 8.33], [9.99, 10.13, 1.31], [5.61, 9.55, 3.86], [2.75, 0.09, 0.2], [7.88, 2.2, 0.65], [2.87, 7.16, 0.26], [4.71, 8.65, 1.34], [0.5, 0.42, 7.67], [2.25, 5.51, 2.63], [1.83, 3.7, 8.54], [10.54, 1.04, 4.62], [3.1, 9.12, 8.85], [3.87, 3.54, 4.34], [2.62, 0.17, 5.7], [1.37, 2.36, 6.6], [6.57, 4.04, 5.03], [9.59, 7.08, 5.5], [2.96, 4.91, 6.28]], "O": [[2.26, 6.6, 8.34], [7.38, 6.81, 0.46], [5.31, 1.28, 6.38], [0.6, 7.72, 3.13], [4.03, 4.59, 9.04], [5.8, 3.97, 2.45], [9.41, 2.4, 2.84], [9.88, 6.92, 1.06], [5.93, 1.74, 3.52], [8.53, 4.69, 1.66], [4.53, 9.72, 7.02], [1.07, 1.83, 9.94], [9.41, 3.85, 5.06], [0.71, 8.03, 9.72], [3.04, 8.0, 6.57], [7.72, 8.44, 9.13], [0.72, 9.18, 5.33], [4.79, 5.71, 5.05], [3.09, 8.33, 3.61], [6.96, 6.49, 4.76], [4.72, 1.82, 1.07], [6.97, 3.58, 8.64], [7.37, 9.82, 7.17], [7.55, 0.17, 4.91], [10.53, 3.41, 0.73], [3.54, 0.06, 2.73], [7.99, 2.16, 6.57], [1.74, 6.79, 5.05], [7.64, 0.12, 2.46], [5.95, 4.25, 0.27], [6.65, 5.98, 8.78], [0.9, 3.59, 4.1]], "Si": [[8.72, 5.9, 0.58], [10.33, 2.68, 4.2], [10.41, 8.19, 4.58], [7.96, 3.62, 5.93], [2.32, 7.79, 9.53], [2.93, 5.68, 1.09], [2.03, 6.93, 3.47], [6.73, 7.31, 9.77], [4.31, 9.34, 2.82], [6.53, 0.21, 3.65], [1.34, 2.91, 0.5], [1.71, 1.9, 8.32], [2.17, 6.42, 6.63], [1.66, 3.98, 6.85], [3.32, 1.07, 1.46], [7.98, 4.85, 8.55], [5.48, 3.23, 3.97], [9.8, 5.57, 6.11], [3.79, 10.64, 9.61], [3.93, 0.55, 6.77], [1.01, 0.83, 5.88], [9.04, 3.14, 1.4]], "Y": [[7.46, 8.48, 5.06], [7.77, 0.06, 0.27], [0.46, 5.61, 9.42], [0.67, 10.21, 10.34]]}}, "density": {"method": "The volume that VASP's r²SCAN+rVV10 gave after the learned potential's quench.", "known_error": "It was 4% from the measured density (root mean square) in 45 oxide glasses and dense films.", "g_per_cm3": 2.91}, "thermal_conductivity": {"method": "Calculated by the harmonic theory of Allen and Feldman, in r²SCAN+rVV10 without spin, by our plane-wave PAW DFT code. That relaxed the cell's atoms again at its volume, to 0.003 eV/Å, and found its force constants by perturbation theory, at 500 eV and Γ. They were interpolated to 4×4×4 wavevectors, with the long-ranged forces of the Born charges. A mode's diffusivity sums its couplings to the others by the heat flux, and we gave that sum's delta function a Gaussian's standard deviation of 1.6 meV, which is four spacings of the lower half of the modes. The modes have Bose–Einstein statistics, and the structure is frozen at every temperature. Anharmonicity, the long free paths of sound waves, any electrons' heat and a film's interfaces are left out.", "known_error": "It usually reads low, and it failed its check on films. For about 55 bulk oxide glasses at room temperature, it gave a median 0.8 of the measured value, and 0.65 to 1.1 for eight in ten. About a quarter of those were measured as diffusivities, which we multiplied by our own heat capacities. For 19 oxide and nitride films the median was 0.8 too, but that range was 0.5 to 1.6, and it predicted the changes between one laboratory's films no better than assuming none. In–Zn and In–Ga–Zn oxides read 0.45 to 0.75, and no oxide of Hf or Zr could be checked. Other temperatures are nearly unchecked, and the cold values can be much lower still, as Si₃N₄'s was at 100 K.", "at_300_k_w_per_m_k": 1.01, "along_x_y_and_z_at_300_k_w_per_m_k": [1.01, 1.03, 1.0], "by_temperature_w_per_m_k": {"100 K": 0.44, "150 K": 0.653, "200 K": 0.81, "250 K": 0.927, "300 K": 1.01, "400 K": 1.13, "500 K": 1.2, "600 K": 1.25}}, "dielectric_response": {"method": "Perturbation theory in r²SCAN+rVV10 by our DFT code, on a shifted 2×2×2 mesh, with the ions' part from the harmonic modes at Γ. One soft mode can dominate that part in a cell.", "known_error": "These weren't themselves checked against measurements. In 356 oxide cells both constants were a median 2% above those of a method in VASP, whose static constant erred by about 25% against measured oxides. That one was 1.6 to 1.8 times too high for five of nine films with much La or Zr, and only 0.4 to 0.6 of the four highest measured constants, those of Nb₂O₅, SrTa₂O₆, LaLuO₃ and a bismuth borate.", "electronic_dielectric_constant": 3.29, "static_dielectric_constant": 8.64, "mean_born_charges_e": {"Al": 2.81, "B": 2.05, "N": -2.24, "O": -1.92, "Si": 3.26, "Y": 3.55}}, "notes_on_the_results": {"caution": ["In this cell, as last relaxed in r²SCAN+rVV10 by our DFT code, boron has only two neighbours within 2 Å at 1 of 9 sites. The learned potential's fast quench often leaves such atoms, which a real glass needn't have. In r²SCAN+rVV10, cells with them typically have a harmonic mode at 1,800 to 2,100 cm⁻¹, which cells without them lack."]}, "run_times": ["r²SCAN+rVV10 relaxation, perturbation theory with a field and Allen–Feldman sums in our DFT code (102 atoms): 409 s on 16 vCPUs (AMD EPYC)."]}